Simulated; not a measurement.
{"formula": "Ba6Ru3O14", "space_group": "P3", "property": "surface energy and work function", "of": {"face": "(0 0 0 1)", "terminations": ["half a plane of O, with 3 Ba at 1.28 Å beneath it as cut", "half a plane of O, with 3 O at 0.29 Å beneath it as cut"]}, "method": {"name": "r²SCAN on a slab", "program": "dft", "known_error": "In our r²SCAN tests on four faces of Fe and Ni, work functions were 0.25 to 1.0 eV too low, and Fe's mean surface energy matched measurement; other magnets' are untested."}, "notes": ["The slab was started in the crystal's magnetic order, and no other was tried at the face.", "The surface stress is rough: in our test on one face of a metal, it went from 0.8 to 1.9 N/m with the mesh and the thickness.", "The moments are sizes, for each element's outermost atoms, however deep those lie. Each is within a sphere whose radius is about 0.4 of its atom's shortest bond, so a change in that bond at the face changes the value by that alone.", "The cut leaves half of one plane on each side, and a face that ends in a whole plane can have very different values.", "The cut breaks 17.1 Ba–O (2.79 to 3.19 Å) and 0.6 Ru–O (1.78 Å) bonds per nm², for the two new faces together.", "The slab's two sides differ, so its energy and stress are their means, and any pair of numbers is in the order of the terminations.", "The slab is bare and stoichiometric. A learned potential (PET-OMat) chose its cut and starting positions, from which r²SCAN relaxed it, with its middle held. A reconstruction may have been missed, and no other thickness was tried.", "The remaining notes are on the crystal's structure and ground state.", "Without a U, r²SCAN can turn an insulating oxide or halide with moments into a metal.", "r²SCAN can give a metal moments that are too large, or that the real one lacks, and can choose the wrong order."], "caution": "Some of these results are doubtful; see the notes after them.", "values": {"mean_surface_energy_J_per_m2": 0.47, "work_function_eV": [2.25, 3.8], "mean_tensile_surface_stress_averaged_over_directions_N_per_m": 0.2, "outer_atoms_move_out_from_slab_middle_A": [{"O": 0.09}, {"O": -1.4}], "moment_within_spheres_of_topmost_atoms_μB": [{"Ru": 0.76}, {"Ru": 0.79}], "their_moment_within_spheres_in_the_crystal_μB": [{"Ru": 0.68}, {"Ru": 0.53}]}, "structure": {"cell": {"a": 9.549, "c": 5.228}, "sites": [["Ba", "3d", 0.0096, 0.4399, 0], ["Ba", "3d", 0.3122, 0.2261, 0.465], ["Ru", "1a", 0, 0, 0.0238], ["Ru", "1b", "1/3", "2/3", 0.5598], ["Ru", "1c", "2/3", "1/3", 0.7047], ["O", "1a", 0, 0, 0.6836], ["O", "1b", "1/3", "2/3", 0.2195], ["O", "3d", 0.0549, 0.1949, 0.1644], ["O", "3d", 0.1997, 0.7297, 0.6879], ["O", "3d", 0.4681, 0.2713, 0.9133], ["O", "3d", 0.5276, 0.1348, 0.5017]], "relaxed_in": "r²SCAN", "starting_structure": "a calculated one from the Alexandria database", "slab": {"atoms": 92, "thickness_A": 10.5, "surface_cell": {"a": 9.52, "b": 16.58, "gamma": 90.0}}}, "ground_state": {"method": "r²SCAN", "program": "dft", "energy_above_hull_meV_per_atom": 99, "magnetic_order": "ferrimagnetic", "kind_of_order_is_decided_in_this_method": false}, "notes_on_the_results": {"notes": ["Relaxing moves O atoms by up to 1.4 Å, so the values are of a face that has rearranged, and may no longer end as it was cut.", "Another cut of this face gives 0.44 J/m², as the mean of its two sides.", "The remaining notes are on the crystal's structure and ground state.", "A distortion to a lower symmetry strains the crystal by up to 0.6% and shifts atoms by up to 0.08 Å, which is averaged out in the structure that is given.", "The ground state's Fermi level lies about 0.1 eV above a gap of about 0.5 eV, with 1 electron between them for every 23 atoms, and about 0.5 eV below a gap of about 0.3 eV, with 3 holes between them for every 23 atoms.", "The ground state leaves out spin–orbit coupling, which is strong on Ru, and can change or remove the moments, and with them the order and any gap."]}, "run_times": {"this_property": ["The learned potential PET-OMat, first guess at the structure, which DFT may not use (46 atoms): 19 s on 4 vCPUs (AMD EPYC).", "The learned potential PET-OMat, screening and relaxations of candidate slabs, 4 runs: from 2.5 min (at most 96 atoms, 1 face) to 5.4 min (at most 167 atoms, 3 faces) on 16 vCPUs, summing to 15 min.", "r²SCAN relaxation in a fixed cell, 4 runs (92 atoms, spin-polarised, cell with vacuum): from 10 min (16 k-points, 6 steps) to 16 min (12 k-points, 9 steps) on 16 vCPUs (AMD EPYC), summing to 53 min.", "r²SCAN single point, 7 runs (spin-polarised): from 6.8 min (46 atoms, 240 k-points) to 15 min (92 atoms, 30 k-points, cell with vacuum) on 16 vCPUs, summing to 78 min.", "Together these used 39 vCPU-hours.", "These runs were for 4 cuts of its faces together."]}}